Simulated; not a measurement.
{"formula": "LaAg", "space_group": "Pm-3m", "property": "the elastic constants, and the bulk, shear and Young's moduli", "method": {"name": "small strains, starting from the crystal as relaxed in r²SCAN", "program": "our DFT code", "run_in": "r²SCAN", "as_run": ["Our DFT code strained the relaxed crystal, in r²SCAN."], "in_general": "The cell is strained slightly along each independent direction, its atoms are relaxed, and the elastic constants are read from the stresses, in the ground state's own method and magnetic order. The moduli are Hill's means for a dense polycrystal at 0 K. They say how a perfect crystal gives at first, and nothing of when it yields or breaks. Our DFT code, VASP or ABINIT gives the forces and stresses, and our own scripts fit the constants to them. Outside our DFT code they also relax the atoms, and they correct VASP's stress for its cutoff."}, "notes": ["Our DFT code strained the relaxed crystal, in r²SCAN."], "values": {"bulk_modulus_in_GPa": 55, "shear_modulus_in_GPa": 18, "Young's_modulus_in_GPa": 49}, "structure": {"cell": {"a": 3.816}, "sites": [["La", "1a", 0, 0, 0], ["Ag", "1b", 0.5, 0.5, 0.5]], "relaxed_in": "r²SCAN", "starting_structure": "a calculated one from the Materials Project"}, "notes_on_the_results": {"notes": ["Elastic constants in GPa (atoms relaxed under strains of about 2%): C₁₁ = 72.8, C₁₂ = 46.7, C₄₄ = 22.2.", "A polycrystal, by Hill's mean: bulk modulus 55.4 GPa, shear modulus 18.0 GPa, Young's modulus 48.6 GPa, Poisson's ratio 0.35."]}, "run_times": {"this_calculation": ["Our DFT code, r²SCAN relaxation in a fixed cell for the elastic constants, 2 runs (2 atoms, 21×21×21 k-mesh, 1 step): 10 to 12 s each on 16 vCPUs (AMD EPYC)."]}}